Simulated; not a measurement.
{"material": "amorphous As₂₃Se₆₆Te₁₁", "family": "selector and phase-change alloys", "design": {"base": "Se", "second": "As", "second_percent": 23, "third": "Te", "third_percent": 11, "fourth": null, "fourth_percent": 0}, "nominal_atomic_percent": {"As": 23.0, "Se": 66.0, "Te": 11.0}, "method": "One cell of this glass, which learned potentials quenched from the melt and DFT then relaxed. One cell's values scatter about the glass's. The melts were cooled under a load, which was chosen to bring six trial glasses near their measured densities. So fast a quench leaves more disorder than a real glass has, and the composition may really crystallise or unmix. VASP then calculated the cells in r²SCAN+rVV10 at one k-point, without spin. A cell counts as relaxed if no force is over 0.15 eV/Å. A learned potential proposes how the ions follow a strain or a field, and directions in which it slides are pinned. That can leave one cell's modulus a fifth too high. The moduli are Voigt's averages, an upper bound. Neighbours are counted within 0.4 Å of the sum of their covalent radii but not across four-membered rings, and their means are over the atoms. The mean bond length averages each kind of bond's median. The formation energy is from the elements' crystals and molecules, whose runs had their own cutoff and k-meshes, with no correction. The electrons' responses are plain r²SCAN's. The spectrum is of independent electrons on a finer mesh, with the empty bands raised by HSE06's shift. Tauc's line is fitted where α is 100,000 to 400,000 per cm. The index is at 1550 nm, from that spectrum alone. The index leaves out the defects' absorption, below the Tauc gap or under 0.25 eV in r²SCAN. A nearly gapless cell's index can be a fifth from the others'.", "check_against_measurements": {"summary": "Against measurements on chalcogenide films and glasses, this method's mean error, and its root-mean-square error in a change, were: density 3% low and 4% (32 cases, and 1 with no value); Young's modulus 14% low and 20% (32 cases); index 7% high and 11% (18 cases); dielectric constant κ 4% high and 24% (8 cases, and 2 with no value); Tauc gap 22% low and 29% (27 cases). Over amorphous materials of all sorts, they were 1% high and 2% for 50 bond lengths, and 1% high and 13% for 53 coordination numbers. Between like materials the Tauc gap did no better than predicting no change. There were too few cases to judge dielectric constant κ. No formation energy or thermal conductivity was compared.", "properties": {"density": {"bar": "met", "least_change_taken_as_resolved": "10%"}, "Young's modulus": {"bar": "missed, with an error in a change of 20%, against a bar of 13% and 44% for predicting no change", "least_change_taken_as_resolved": "22%"}, "refractive index": {"bar": "missed, with an error in a change of 11%, against a bar of 3.5% and 22% for predicting no change", "least_change_taken_as_resolved": "13%"}, "mean bond length": {"bar": "missed, with an error in a change of 2.7% among films, against a bar of 2% and 22% for predicting no change", "least_change_taken_as_resolved": "4%"}, "mean coordination number": {"bar": "missed, with an error in a change of 13% (15% among films), against a bar of 10% and 69% for predicting no change", "least_change_taken_as_resolved": "17%"}}, "failed": {"Tauc gap, between like materials": "an error in a change of 29%, against a bar of 9% and 24% for predicting no change"}}, "atoms_in_the_cell": {"As": 24, "Se": 68, "Te": 11}, "density_g_per_cm3": 4.432, "youngs_modulus_gpa": 14.081, "mean_coordination": 2.272, "mean_bond_length_angstrom": 2.452, "formation_energy_ev_per_atom": 0.013, "static_dielectric_constant": 10.472, "refractive_index": 2.846, "tauc_gap_ev": 1.492, "bulk_modulus_gpa": 11.796, "shear_modulus_gpa": 5.411, "electronic_dielectric_constant": 7.763, "hse06_gap_between_levels_at_gamma_ev": 1.462, "failures": [], "structure_from_the_learned_potential": {"cubic_cell_side_angstrom": 14.658, "positions_angstrom": {"As": [[6.965, 6.338, 6.113], [5.811, 6.011, 11.708], [4.126, 12.349, 13.469], [9.82, 0.543, 12.077], [12.767, 6.44, 4.26], [10.467, 3.765, 3.667], [1.318, 4.595, 10.903], [6.133, 13.607, 2.656], [12.775, 6.739, 0.445], [4.373, 8.897, 10.994], [12.468, 4.624, 7.033], [8.467, 1.55, 1.329], [2.327, 11.333, 3.389], [13.551, 13.025, 10.448], [14.383, 1.943, 0.781], [4.587, 0.85, 0.217], [2.965, 12.303, 6.756], [2.802, 2.406, 2.878], [5.092, 10.04, 4.114], [0.447, 0.924, 8.875], [0.017, 8.576, 2.598], [10.594, 11.025, 8.031], [14.21, 13.431, 13.812], [6.315, 7.233, 14.575]], "Se": [[11.311, 6.572, 6.25], [0.477, 1.703, 3.037], [12.083, 2.594, 9.624], [4.541, 0.727, 5.508], [14.571, 14.192, 6.916], [8.114, 13.136, 9.539], [9.31, 3.614, 5.833], [2.225, 11.432, 12.263], [13.736, 8.219, 13.444], [12.08, 1.384, 11.656], [8.258, 9.179, 11.357], [7.156, 13.223, 0.545], [8.599, 0.794, 10.04], [1.185, 13.658, 10.116], [3.976, 8.063, 4.978], [3.442, 14.578, 12.95], [2.563, 1.87, 8.183], [9.203, 1.302, 6.296], [13.76, 4.371, 5.007], [10.843, 9.554, 4.319], [0.266, 12.231, 2.624], [5.138, 7.607, 6.941], [12.683, 13.514, 8.203], [14.026, 5.976, 8.405], [3.846, 6.63, 10.394], [3.552, 4.545, 5.578], [7.416, 5.788, 8.439], [2.896, 4.791, 3.359], [2.336, 9.116, 2.35], [6.681, 1.316, 2.906], [7.379, 9.73, 4.626], [0.631, 2.452, 11.701], [11.795, 10.548, 2.455], [9.105, 9.072, 7.823], [1.107, 12.037, 0.402], [3.035, 2.693, 0.52], [9.391, 2.708, 12.995], [8.738, 3.864, 2.032], [14.525, 7.964, 4.931], [1.178, 4.41, 8.462], [1.374, 10.935, 5.561], [10.088, 5.909, 11.064], [14.273, 9.956, 8.371], [12.954, 14.624, 0.772], [12.763, 4.736, 13.802], [13.716, 10.615, 10.588], [4.763, 5.545, 13.845], [3.384, 9.977, 9.092], [5.887, 4.199, 5.433], [12.832, 11.446, 13.87], [5.83, 12.107, 11.734], [11.877, 10.927, 6.024], [5.979, 3.679, 11.17], [13.681, 7.042, 11.422], [6.473, 6.977, 2.281], [5.146, 11.523, 6.016], [4.35, 0.958, 9.398], [3.001, 3.028, 11.586], [7.298, 2.303, 13.992], [12.434, 3.384, 1.055], [2.533, 14.134, 5.207], [0.172, 6.329, 1.715], [3.84, 13.967, 1.896], [2.649, 9.173, 12.701], [11.423, 0.892, 5.689], [11.134, 1.432, 3.42], [9.06, 12.772, 7.392], [8.329, 6.078, 13.936]], "Te": [[9.957, 4.019, 9.35], [8.079, 9.063, 2.191], [9.644, 11.971, 1.7], [1.515, 8.309, 8.519], [5.911, 3.649, 8.565], [5.658, 14.303, 7.482], [7.244, 10.568, 13.299], [11.548, 7.778, 10.175], [7.107, 9.989, 9.094], [10.266, 11.646, 13.63], [9.577, 8.336, 13.959]]}}, "structure_relaxed_by_dft": {"cubic_cell_side_angstrom": 14.754, "positions_angstrom": {"As": [[7.167, 6.302, 6.228], [6.066, 6.013, 11.656], [3.709, 12.371, 13.266], [10.258, 0.329, 11.751], [12.89, 6.639, 4.295], [10.618, 3.795, 3.393], [0.73, 4.426, 10.934], [5.792, 14.0, 3.075], [12.996, 6.157, 0.693], [4.286, 8.885, 11.17], [12.485, 4.788, 7.038], [8.438, 1.252, 1.445], [2.445, 11.186, 3.294], [13.565, 13.048, 10.389], [0.101, 1.539, 0.766], [4.374, 0.709, 0.088], [3.115, 12.311, 6.817], [3.002, 2.568, 2.839], [5.213, 10.143, 4.312], [0.38, 0.825, 8.804], [0.196, 8.424, 2.521], [10.616, 11.296, 7.876], [14.075, 13.216, 14.171], [6.804, 7.469, 14.474]], "Se": [[11.389, 6.77, 6.219], [0.587, 2.182, 3.013], [12.22, 2.618, 9.328], [4.491, 0.782, 5.71], [14.6, 14.142, 6.845], [8.347, 13.142, 9.391], [9.451, 3.78, 5.56], [1.779, 11.328, 12.214], [13.346, 8.196, 14.098], [12.294, 1.729, 11.471], [8.14, 10.0, 11.827], [6.91, 13.041, 1.208], [8.911, 0.694, 9.813], [1.113, 13.602, 10.033], [4.214, 8.085, 5.09], [2.751, 14.583, 13.253], [2.493, 1.926, 8.246], [9.151, 1.487, 6.061], [13.797, 4.53, 5.018], [11.074, 9.651, 4.32], [0.176, 11.699, 2.755], [5.358, 7.594, 7.07], [12.691, 13.701, 8.154], [13.975, 6.113, 8.489], [3.842, 6.546, 10.819], [3.745, 4.583, 5.589], [7.508, 5.717, 8.565], [3.176, 4.944, 3.347], [2.541, 8.906, 2.372], [6.498, 1.562, 2.818], [7.605, 9.805, 4.554], [0.728, 2.112, 11.595], [11.761, 10.836, 2.415], [9.4, 9.135, 7.997], [0.648, 11.446, 0.42], [3.225, 2.843, 0.474], [9.588, 2.245, 13.03], [8.983, 3.613, 1.647], [14.738, 8.072, 4.913], [0.972, 4.505, 8.515], [1.648, 10.855, 5.572], [10.102, 5.586, 11.343], [14.413, 9.981, 8.34], [13.384, 14.43, 1.334], [13.381, 4.57, 13.702], [13.572, 10.625, 10.469], [5.627, 5.471, 13.975], [3.479, 9.858, 9.127], [6.066, 4.214, 5.453], [12.09, 11.743, 13.948], [5.068, 12.475, 11.245], [12.089, 10.981, 5.997], [6.289, 3.679, 11.196], [13.58, 7.353, 11.909], [6.458, 7.372, 2.079], [5.364, 11.568, 6.244], [4.22, 1.088, 9.544], [2.74, 3.406, 11.713], [7.516, 1.601, 13.951], [12.778, 2.697, 0.249], [2.638, 14.065, 5.219], [0.394, 6.08, 1.816], [3.613, 14.177, 1.949], [2.38, 9.106, 12.668], [11.406, 1.009, 5.686], [11.36, 1.476, 3.394], [8.919, 12.786, 7.087], [9.071, 6.577, 14.471]], "Te": [[10.089, 4.166, 9.222], [7.807, 9.655, 1.971], [9.408, 12.256, 2.291], [1.506, 8.292, 8.605], [5.948, 3.595, 8.646], [5.595, 14.465, 7.675], [7.361, 12.388, 12.407], [11.316, 7.76, 10.823], [7.388, 9.818, 9.372], [10.054, 13.139, 14.42], [10.224, 8.636, 0.691]]}}, "run_times": ["melt and quench on a learned NEP in LAMMPS, and an anneal on PET-MAD-S 1.6, 6 runs (97 to 103 atoms): 967 to 1,170 s each on 4 vCPUs (AMD EPYC).", "r²SCAN+rVV10 relaxation in VASP, 6 runs (97 to 103 atoms): 521 to 3,585 s each on 16 vCPUs (AMD EPYC, Intel Xeon).", "r²SCAN response to a field in VASP, 4 runs (97 to 103 atoms): 1,386 to 2,740 s each on 16 vCPUs (AMD EPYC, Intel Xeon).", "r²SCAN+rVV10 force constants in VASP, with no result: 264 s on 16 vCPUs (AMD EPYC).", "r²SCAN+rVV10 elastic constants in VASP, 6 runs (97 to 103 atoms): 690 to 1,752 s each on 16 vCPUs (AMD EPYC, Intel Xeon).", "HSE06 levels in VASP, 4 runs (97 to 103 atoms): 193 to 280 s each on 16 vCPUs (AMD EPYC, Intel Xeon).", "r²SCAN optical spectrum in VASP, 4 runs (97 to 103 atoms): 451 to 831 s each on 16 vCPUs (AMD EPYC, Intel Xeon).", "r²SCAN+rVV10 force constants in VASP, 2 runs (103 atoms): 629 to 776 s each on 16 vCPUs (AMD EPYC)."]}